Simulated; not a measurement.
{"formula": "SnTa2O6", "space_group": "C2/c", "property": "point defect", "of": {"defect": "Sb on Sn's site"}, "method": {"name": "HSE06 supercell at one k-point, with the atoms held where r²SCAN left them after a search in PBEsol, and corrected for its size", "program": "VASP 6.6.1, with our DFT code for the band gap and the permittivities, and pydefect 0.10.1 for the correction", "known_error": "Twenty donors' levels were 0.13 eV from measured ones on average, but the eight deeper than 0.1 eV were 0.3 off and the worst 1.2."}, "notes": ["Charges from +1 to −1 were calculated, in a supercell of 72 atoms whose images lie 10.4 Å apart. There, at one mean-value k-point, away from Γ, VASP relaxed seven defect structures with PBEsol, and then, with r²SCAN, the best at each charge that the defect held. A relaxation stops, often at its first step in the second functional, once it is predicted to gain under 4 meV more in the first or 8 meV in the second, and that gain is counted. One that runs out of steps may have up to 50 meV left. The size correction (after Kumagai and Oba) uses a static permittivity of 21 to 123 by axis.", "Only the nearest neighbours are listed, so longer bonds may be left out.", "In such a compound of Ta, HSE06's gap may be too wide as well as too narrow, and the levels' depths err with it.", "The remaining notes are on the crystal's structure and ground state.", "The gap in r²SCAN is typically 20 to 30% too narrow, by our tests."], "caution": "Some of these results are doubtful; see the notes after them.", "values": {"host_band_gap_eV": 3.03, "stable_charges": null, "transition_levels": [{"charges": "+1/0", "above_valence_band_eV": null, "below_conduction_band_eV": null}]}, "structure": {"cell": {"a": 17.264, "b": 4.87, "c": 5.556, "beta": 91.38}, "sites": [["Sn", "4e", 0, 0.2289, 0.25], ["Ta", "8f", 0.1699, 0.2434, 0.6635], ["O", "8f", 0.073, 0.08, 0.5945], ["O", "8f", 0.1442, 0.4594, 0.928], ["O", "8f", 0.2188, 0.062, 0.3515]], "relaxed_in": "r²SCAN", "starting_structure": "a calculated one from the Materials Project"}, "ground_state": {"method": "r²SCAN", "program": "our DFT code", "energy_above_hull_meV_per_atom": 0, "magnetic_order": "none"}, "notes_on_the_results": {"notes": ["VASP then ran HSE06 on two of the defect's structures and on the perfect cell, with the atoms held. Those are the states that were stable in r²SCAN or might become so, and the hybrid hasn't tested any other charge. The valence-band top is the perfect cell's highest level, moved by r²SCAN's step from its k-point to the true top, and the gap of 3.0 eV is HSE06's by our DFT code. These values leave out spin–orbit coupling, which narrows the ground state's gap by 0.05 eV.", "The study in r²SCAN has these doubts. An electron traps itself beside it by 0.28 eV, and in the perfect crystal by perhaps 0.19 eV, so the defect hardly binds it, and the energy and levels at a charge of 0 aren't counted. The hybrid ran only on its structures, so a level beside a charge of 0 isn't settled here either.", "As the Fermi level rises through the gap, the defect's charge seems to go from +1 to 0. (+1/0) isn't settled, and came out 2.90 eV above the valence-band top and 0.13 eV below the conduction-band bottom. No negative state was found to be stable in the gap (but no starting structure put a second electron into the first one's distortion).", "Counting from the valence-band top, the study from r²SCAN's energies, in the same gap, has (+1/0) at 2.75 eV. That study's energy at a charge of 0 isn't plain r²SCAN's, whose self-interaction tends to spread a carrier. The trapped electron's energy is taken from its orbital, as calculated in the same structure without that carrier. Not all of that study's levels are settled.", "At a charge of +1, it has 4 O at 2.00 to 2.25 Å, where Sn had 4 O at 2.16 to 2.38 Å. At a charge of 0, with one unpaired electron and 58% of the atoms' spin on one Ta, it has 4 O at 1.99 to 2.26 Å, where Sn had 4 O at 2.16 to 2.38 Å.", "At a charge of 0, HSE06 leaves a force of 0.7 eV/Å, net of any in the perfect cell, on an atom, so that state might gain up to some tenths of an eV by relaxing.", "At a charge of −1 the extra electrons spread widely from each of the search's usual starting structures that settled in PBEsol, whose conduction band lies too low. So three distorted starting structures were relaxed again at a k-point where that band lies 0.16 eV higher. None gave a settled structure with those electrons localised in the gap. A DX centre isn't ruled out.", "The remaining notes are on the crystal's structure and ground state.", "The crystal's relaxation began in space group Cc with 18 atoms in the primitive cell, and ended within 0.03 Å of the higher symmetry of space group C2/c."]}, "run_times": {"this_property": ["Our DFT code, r²SCAN single point (18 atoms, 36 k-points): 8 s on 4 vCPUs (AMD EPYC).", "Our DFT code, HSE06 single point with band energies (18 atoms, 36 k-points, bands at 3 k-points): 67 s on 16 vCPUs (AMD EPYC).", "Our DFT code, r²SCAN single point with band energies (18 atoms, 100 k-points, bands at 4 k-points): 13 s on 4 vCPUs (AMD EPYC).", "Our DFT code, r²SCAN DFPT Γ-point phonons, permittivity and Born charges with their ground state (18 atoms, 72 k-points, further k-points of its own for the field's response): 49 s on 16 vCPUs (AMD EPYC).", "pydefect, finite-size charge corrections, 15 runs: 2 to 4 s each on 4 vCPUs (AMD EPYC), summing to 39 s.", "Its runs, timed or not, include those on the perfect crystal, and the semilocal search for the defect's structures."]}}